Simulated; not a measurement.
{"formula": "HoCu4In", "space_group": "F-43m", "property": "plasma frequency and Fermi velocity", "method": {"name": "r²SCAN", "program": "Our DFT code and BoltzTraP2 26.3.1", "known_error": "In our tests on 28 metals, its plasma frequencies missed the measured ones by 13% in the median and were mostly too high, most of all in the magnets Fe and FeSn, at 1.7 and 2.6 times the measured."}, "notes": ["BoltzTraP2 interpolated the bands from 84 irreducible k-points. The sums over the Fermi surface are at 300 K, without spin–orbit coupling. The plasma frequency is Drude's, unscreened. All electrons are taken to have one mean free path λ, which isn't calculated. Correlations that make electrons heavier are left out.", "The remaining notes are on the crystal's structure and ground state.", "Ho is calculated as trivalent, with its 4f electrons held in the core, so their moment and levels are left out. Its PAW file is pslibrary's, regenerated with an added f projector that was set by agreement with VASP."], "caution": "Some of these results are doubtful; see the notes after them.", "values": {"plasma_frequency_eV": 1.35, "rms_fermi_velocity_1e5_m_per_s": 4.38, "resistivity_times_mean_free_path_1e-16_ohm_m2": 142}, "structure": {"cell": {"a": 7.147}, "sites": [["Ho", "4a", 0, 0, 0], ["Cu", "16e", 0.6247, 0.6247, 0.6247], ["In", "4c", 0.25, 0.25, 0.25]], "relaxed_in": "r²SCAN", "starting_structure": "a calculated one from the Open Quantum Materials Database"}, "ground_state": {"method": "r²SCAN", "program": "our DFT code", "energy_above_hull_meV_per_atom": 0, "magnetic_order_without_4f_moments": "none"}, "notes_on_the_results": {"notes": ["On their own k-mesh, these sums have 0.056 states per eV and atom at the Fermi level.", "In this method it has few carriers, whose number rests on a slight overlap of the bands, so these figures are only rough."]}, "run_times": {"this_property": ["Our DFT code, r²SCAN single point with band energies, 3 runs (6 atoms, 8×8×8 k-mesh): from 11 s (bands at 35 k-points) to 28 s (bands at 320 k-points) on 4 vCPUs (AMD EPYC), summing to 52 s.", "BoltzTraP2, band interpolation and Boltzmann transport, 2 runs (6 atoms, 3 bands): 4 s (84 irreducible k-points) and 5 s (35 irreducible k-points) on 4 vCPUs (AMD EPYC).", "Together these used 4.1 vCPU-minutes."]}}